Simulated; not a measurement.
{"formula": "AgScHfS4", "space_group": "Imma", "property": "lattice thermal conductivity", "of": {"temperature_K": 300}, "method": {"name": "the phonons' Boltzmann equation with three-phonon, four-phonon and isotope scattering, and wave-like tunnelling between branches, on forces from r²SCAN", "program": "The DFT code, phono3py 4.13 and FourPhonon 1.3, with our own scripts for the force constants", "known_error": "In our test of r²SCAN near 300 K on 44 crystals that are bonded in three dimensions, it lay typically 13% above single crystals' measured values and 50% above polycrystals', and one in ten was off by a factor of 2."}, "notes": ["The crystal is taken as perfectly ordered, and any mixing of its elements on one kind of site, as in a solid solution, would usually lower the conductivity, and greatly if their masses differ widely.", "The conductivity is a mean over directions, for the perfect lattice as it is at 0 K, whether or not that survives to this temperature.", "The force constants were fitted to the forces in 100 randomly displaced supercells, with Born charges found by perturbation theory with r²SCAN.", "The strongest bonds set the cubic forces' share, which says little of a loosely held atom.", "The carriers' medians are weighted by the heat that each mode carries, and that of the free path needn't be the product of the other two. These medians follow whichever modes still carry the heat, so more scattering can raise them.", "Branches are counted from the lowest at each wavevector.", "The phonons' mesh has 490 wavevectors, and a listed mode's share of the heat is that of all its equivalent wavevectors together. The modes nearest Γ also stand for the longer waves that the mesh misses, so their shares, and those of the lowest frequencies, depend on the mesh.", "Tunnelling between branches is in the conductivity, and is left out of the shares of the heat and of the medians.", "An element's sites are numbered in the order in which the structure lists them.", "Wavevectors q are in the reciprocal axes of the conventional cell.", "The values leave out spin–orbit coupling.", "The remaining notes are on the crystal's structure and ground state.", "r²SCAN puts Cu's and Ag's filled d levels too high, so such a compound's gap is typically 0.6 to 1.1 eV too narrow, and can close."], "structure": {"cell": {"a": 7.532, "b": 7.59, "c": 10.718}, "sites": [["Ag", "4e", 0, 0.25, 0.6216], ["Sc", "4a", 0, 0, 0], ["Hf", "4c", 0.25, 0.25, 0.25], ["S", "8h", 0, 0.021, 0.2432], ["S", "8i", 0.2313, 0.25, 0.0139]], "relaxed_in": "r²SCAN", "starting_structure": "a calculated one from the Alexandria database"}, "values": {"conductivity_W_per_m_K": 2.6, "conductivity_by_axis_W_per_m_K": {"a": 2.9, "b": 2.6, "c": 2.3}, "isotopically_pure_conductivity_W_per_m_K": 2.6, "conductivity_in_100_nm_grains_W_per_m_K": 1.7, "conductivity_by_axis_within_one_100_nm_grain_W_per_m_K": {"a": 1.9, "b": 1.8, "c": 1.4}, "frequency_below_which_heat_is_carried_in_100_nm_grains_cm-1": {"50%": 42, "90%": 196}, "percent_of_heat_by_the_lowest_three_branches_in_100_nm_grains": 62, "lattice_thermal_diffusivity_mm2_per_s": 1.5, "isochoric_heat_capacity_MJ_per_m3_K": 1.73, "heat_carriers": {"median_free_path_nm": 46, "median_speed_km_per_s": 2.0, "median_lifetime_ps": 21, "percent_of_heat_capacity_that_carries_half_the_heat": 0.54}, "frequency_below_which_heat_is_carried_cm-1": {"50%": 36, "90%": 128}, "percent_of_heat_by_frequency_cm-1": {"0 to 25": 25, "25 to 50": 48, "50 to 75": 6, "75 to 100": 6, "100 to 125": 4, "125 to 150": 2, "150 to 175": 1, "175 to 200": 2, "200 to 225": 2, "over 225": 4}, "percent_of_heat_by_branch": {"1": 23, "2": 31, "3": 22, "4": 2, "5": 2, "6": 0, "7 to 42": 21}, "modes_that_carry_the_most_heat": [{"branch": 3, "at": "q = (1/7, 0, 0)", "equivalent_wavevectors": 2, "frequency_cm-1": 31, "speed_km_per_s": 4.8, "lifetime_ps": 43, "percent_of_heat": 4.1}, {"branch": 2, "at": "q = (1/7, 0, 0)", "equivalent_wavevectors": 2, "frequency_cm-1": 17, "speed_km_per_s": 2.6, "lifetime_ps": 130, "percent_of_heat": 3.6}, {"branch": 3, "at": "q = (0, 1/7, 0)", "equivalent_wavevectors": 2, "frequency_cm-1": 28, "speed_km_per_s": 4.2, "lifetime_ps": 45, "percent_of_heat": 3.3}, {"branch": 3, "at": "q = (1/7, 1/7, 0)", "equivalent_wavevectors": 4, "frequency_cm-1": 39, "speed_km_per_s": 4.1, "lifetime_ps": 27, "percent_of_heat": 3.2}, {"branch": 3, "at": "q = (0, 0, 1/5)", "equivalent_wavevectors": 2, "frequency_cm-1": 27, "speed_km_per_s": 4.2, "lifetime_ps": 42, "percent_of_heat": 3.1}, {"branch": 2, "at": "q = (0, 0, 1/5)", "equivalent_wavevectors": 2, "frequency_cm-1": 16, "speed_km_per_s": 2.4, "lifetime_ps": 120, "percent_of_heat": 2.8}, {"branch": 3, "at": "q = (1/7, 0, 1/5)", "equivalent_wavevectors": 4, "frequency_cm-1": 42, "speed_km_per_s": 4.1, "lifetime_ps": 22, "percent_of_heat": 2.6}, {"branch": 2, "at": "q = (1/7, 1/7, 1/5)", "equivalent_wavevectors": 8, "frequency_cm-1": 27, "speed_km_per_s": 2.3, "lifetime_ps": 39, "percent_of_heat": 2.6}], "heat_capacity_weighted_anharmonic_linewidth_percent_of_frequency": 2.5, "cubic_forces_at_classical_thermal_displacements_percent_of_harmonic": 20, "four_phonon_percent_of_heat_carrying_phonons_scattering": 9, "tunnelling_percent_of_conductivity": 7}, "ground_state": {"method": "r²SCAN", "program": "dft", "energy_above_hull_meV_per_atom": 0, "magnetic_order": "none"}, "notes_on_the_results": {"notes": ["The conductivity would be 10% higher without four-phonon scattering, and unchanged in the relaxation-time approximation.", "Our own correction for the longest sound waves, which phono3py's mesh samples poorly, gives 16% of the conductivity.", "The grains' walls are taken to scatter every phonon. The conductivity in grains includes 0.19 W/(m K) of tunnelling, which was calculated again with the walls' scattering added to the modes' widths. The values by axis within one grain include tunnelling.", "Tunnelling isn't calculated again for the mean values without four-phonon scattering and with one isotope of each element, but is held at 0.19 W/(m K).", "By the fitted force constants, the lowest optical mode at Γ is 56 cm⁻¹, moving the atoms mostly along b, with 85% of its kinetic energy on Hf and 11% on S; and the lowest mode of the waves that double the cell, at q = (0, 1/2, 1/2), is 33 cm⁻¹, with 50% of its kinetic energy on Hf, 24% on Ag and 21% on S (13% on S1). Under 40 cm⁻¹ the fit can be off by tens of cm⁻¹, and can hide a weak instability. A mode can be low because its atoms are heavy, so these shares needn't show which atom is held most loosely.", "A separate calculation of its harmonic spectrum, by frozen waves, found no imaginary mode at its own wavevectors."]}, "run_times": {"this_property": ["Drawing of randomly displaced supercells: 2 s on 4 vCPUs (AMD EPYC).", "r²SCAN single point, 104 runs: from 10 s (42 atoms, 9 k-points) to 34 s (70 atoms, 12 k-points) on 16 vCPUs, summing to 36 min.", "r²SCAN DFPT permittivity and Born charges with their ground state (14 atoms, 72 k-points, 6×6×6 k-mesh for the density and further k-points of its own for the field's response): 1.7 min on 16 vCPUs (AMD EPYC).", "phono3py and FourPhonon, phonon Boltzmann transport with three-phonon scattering and randomly sampled four-phonon processes, after a fit of force constants to given forces (14 atoms, 490 three-phonon q-points): 3.7 min on 16 vCPUs (AMD EPYC).", "Together these used 11 vCPU-hours."]}}